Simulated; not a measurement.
{"material": "amorphous Sn₀.₈Si₀.₂O₂ on GaN", "family": "amorphous insulators on GaN and silicon carbide", "design": {"channel": "GaN", "host": "Sn", "guest": "Si", "share": 0.2, "nitrogen": 0}, "what": "one cell of amorphous Sn₀.₈Si₀.₂O₂", "formula": "Sn28O70Si7", "method": "Quenched from the melt with the learned potential PET-MAD, which also gave the vibrations, and relaxed with its cell in r²SCAN (our DFT code). The gap with vibrations is from one snapshot, so its difference from the gap at rest is noisy. A gap is at Γ. It passes over one filled level for every 20 anions, and up to as many empty ones that are spread over fewer than ten atoms. The optical permittivity is from r²SCAN in VASP.", "check_against_measurements": {"summary": "Barriers for holes were compared with 18 photoemission values from three groups, mostly of simple oxides on GaN. A change of insulator within one group's values was 0.63 eV off, against 1.03 eV for predicting no change, but among the metal oxides alone it was hardly better than predicting no change. Barriers for electrons failed the same check (1.6 eV off, no better than no change), and oxynitrides, the interface's own dipole and the other properties are unchecked.", "properties": {"barrier for holes": {"bar": "missed, with an error in a change of 0.63 eV, where 0.5 was allowed and predicting no change gives 1.03", "least_change_taken_as_resolved": "0.65 eV"}}, "failed": {"barrier for electrons": "an error in a change of 1.63 eV, against a bar of 0.50 and 1.60 for predicting no change"}}, "known_limit": "Against 12 measured cases on GaN and SiC, ten of this method's conduction edges were within about 0.8 eV, as often high as low. MgO's was about 3 eV too low, and that of an oxide of Al and Ti 1.5 eV too high. So a change in the barrier for electrons between insulators was no better than predicting none.", "caveats": ["By our own rule, a cell is partly crystallised if its cations' strongest Bragg peak is over half a perfect crystal's. Glassy ones have 0.15 to 0.4 of it, and some lie between.", "The hybrid's gaps of these glasses can miss those of real films by about 2 eV either way. Silica's is 9.9 eV against a measured 8.9 (Afanas'ev and Stesmans, 2000), and MgO's barriers on GaN are 2.3 eV for holes and 0.1 for electrons, against a measured 1.2 and 2.8 (Supardan and colleagues, 2019)."], "quench_ps": 14.1, "partly_crystallised": false, "density_g_cm3": 4.825, "optical_permittivity_zz": 3.263, "gap_ev": {"r2scan": 2.109, "hse06": 3.178, "dielectric_dependent_pbe0": 4.464, "dielectric_dependent_pbe0_with_vibrations": 4.243}, "cations": {"Si": {"anions_around": 4.0, "median_bond_angstrom": 1.634}, "Sn": {"anions_around": 5.25, "median_bond_angstrom": 2.034}}, "largest_force_left_ev_angstrom": 0.013, "structure_from_learned_potential": {"lattice_angstrom": [[11.669, 0.0, 0.0], [0.0, 11.669, 0.0], [0.0, 0.0, 11.669]], "sites_fractional": [["O", 0.524, 0.2528, 0.766], ["O", 0.5497, 0.8895, 0.8919], ["O", 0.1045, 0.173, 0.0398], ["O", 0.408, 0.6448, 0.7912], ["O", 0.2741, 0.0965, 0.7666], ["O", 0.1991, 0.3844, 0.4602], ["O", 0.7769, 0.6565, 0.5383], ["Sn", 0.8853, 0.6912, 0.3983], ["Sn", 0.7428, 0.2267, 0.4349], ["O", 0.527, 0.4463, 0.3562], ["Sn", 0.6653, 0.8799, 0.7721], ["O", 0.7671, 0.8481, 0.3862], ["O", 0.3981, 0.4466, 0.9638], ["Sn", 0.9083, 0.9931, 0.7933], ["Sn", 0.3134, 0.0087, 0.4276], ["O", 0.9895, 0.8189, 0.4466], ["Sn", 0.3155, 0.709, 0.6634], ["O", 0.0321, 0.8515, 0.806], ["O", 0.2581, 0.538, 0.621], ["O", 0.9763, 0.6857, 0.6661], ["Sn", 0.6084, 0.698, 0.5598], ["Sn", 0.7872, 0.9662, 0.5043], ["Sn", 0.4545, 0.6069, 0.2966], ["O", 0.2648, 0.1144, 0.2036], ["O", 0.0765, 0.2255, 0.3583], ["O", 0.3411, 0.1725, 0.4225], ["Sn", 0.9172, 0.707, 0.8282], ["O", 0.1311, 0.9803, 0.6428], ["O", 0.2833, 0.8621, 0.7591], ["O", 0.5674, 0.1267, 0.0415], ["Si", 0.0296, 0.5396, 0.996], ["O", 0.5859, 0.5228, 0.5677], ["O", 0.1465, 0.5368, 0.0664], ["O", 0.0021, 0.0366, 0.2318], ["Sn", 0.8837, 0.4032, 0.2038], ["O", 0.6997, 0.8977, 0.1393], ["Si", 0.2992, 0.4707, 0.5062], ["O", 0.6126, 0.3125, 0.5285], ["O", 0.3341, 0.5685, 0.417], ["Si", 0.5174, 0.4888, 0.023], ["O", 0.7021, 0.1033, 0.5424], ["O", 0.7295, 0.4454, 0.2378], ["O", 0.8097, 0.6749, 0.2493], ["Sn", 0.1306, 0.0276, 0.1272], ["Sn", 0.6383, 0.36, 0.7022], ["Sn", 0.5837, 0.9603, 0.0386], ["Si", 0.5333, 0.421, 0.4908], ["O", 0.3041, 0.6592, 0.2231], ["O", 0.8757, 0.1051, 0.4], ["O", 0.5998, 0.3763, 0.0366], ["Sn", 0.1688, 0.5465, 0.2307], ["O", 0.0064, 0.1236, 0.8187], ["Sn", 0.5887, 0.3513, 0.2106], ["Sn", 0.6717, 0.7768, 0.2546], ["O", 0.2661, 0.4101, 0.2387], ["O", 0.9505, 0.5498, 0.4731], ["O", 0.8157, 0.8402, 0.854], ["O", 0.0391, 0.4758, 0.8733], ["O", 0.5634, 0.6058, 0.9585], ["O", 0.1741, 0.8689, 0.1838], ["O", 0.4461, 0.7428, 0.5642], ["O", 0.5074, 0.7507, 0.191], ["Sn", 0.1512, 0.4852, 0.75], ["Si", 0.2621, 0.9845, 0.6866], ["O", 0.0294, 0.4312, 0.6329], ["O", 0.4063, 0.3892, 0.5387], ["O", 0.4233, 0.9662, 0.1102], ["O", 0.3052, 0.7597, 0.0003], ["O", 0.0154, 0.6807, 0.9648], ["O", 0.338, 0.861, 0.3375], ["Si", 0.537, 0.6127, 0.8205], ["Sn", 0.4077, 0.1456, 0.0992], ["O", 0.5872, 0.6856, 0.382], ["O", 0.6673, 0.8663, 0.6009], ["O", 0.3294, 0.1994, 0.9566], ["O", 0.0811, 0.6715, 0.3094], ["O", 0.1503, 0.978, 0.4076], ["O", 0.1955, 0.7652, 0.5405], ["Sn", 0.3962, 0.3223, 0.8516], ["O", 0.9017, 0.2359, 0.2099], ["O", 0.4324, 0.2678, 0.2107], ["Sn", 0.2553, 0.261, 0.3089], ["O", 0.6504, 0.2183, 0.2973], ["Sn", 0.8744, 0.5324, 0.6326], ["O", 0.865, 0.3435, 0.4234], ["O", 0.9207, 0.4873, 0.0625], ["O", 0.0294, 0.4469, 0.2846], ["O", 0.1822, 0.662, 0.7813], ["O", 0.5537, 0.4769, 0.7879], ["Sn", 0.0507, 0.8338, 0.6107], ["Sn", 0.1556, 0.8156, 0.3604], ["Sn", 0.1828, 0.8007, 0.8966], ["Sn", 0.0257, 0.3899, 0.4535], ["O", 0.7437, 0.0347, 0.7905], ["Si", 0.9658, 0.1511, 0.2997], ["O", 0.8234, 0.574, 0.7907], ["O", 0.5, 0.514, 0.1598], ["O", 0.7954, 0.3794, 0.6577], ["O", 0.2403, 0.344, 0.7871], ["O", 0.3581, 0.9835, 0.5872], ["Sn", 0.343, 0.8165, 0.1553], ["O", 0.1664, 0.9668, 0.9645], ["Sn", 0.1637, 0.1344, 0.8878], ["O", 0.9037, 0.9342, 0.6277], ["O", 0.6215, 0.7016, 0.7472]]}, "structure_after_r2scan": {"lattice_angstrom": [[11.735, -0.656, -0.068], [-0.656, 11.436, 0.446], [-0.068, 0.446, 11.956]], "sites_fractional": [["O", 0.5029, 0.2724, 0.7651], ["O", 0.5791, 0.9164, 0.8775], ["O", 0.1192, 0.1662, 0.0276], ["O", 0.4035, 0.6514, 0.8019], ["O", 0.2891, 0.1021, 0.7651], ["O", 0.164, 0.3969, 0.4814], ["O", 0.758, 0.6623, 0.5517], ["Sn", 0.8437, 0.6956, 0.4031], ["Sn", 0.7165, 0.2565, 0.4305], ["O", 0.5179, 0.4485, 0.3646], ["Sn", 0.6854, 0.895, 0.7576], ["O", 0.7632, 0.8558, 0.3836], ["O", 0.4083, 0.4498, 0.9859], ["Sn", 0.9425, 0.9978, 0.7609], ["Sn", 0.3212, 0.0006, 0.4302], ["O", 0.9918, 0.7911, 0.4223], ["Sn", 0.3103, 0.7119, 0.6712], ["O", 0.044, 0.8602, 0.8188], ["O", 0.2646, 0.5275, 0.6389], ["O", 0.973, 0.7098, 0.6624], ["Sn", 0.5964, 0.7083, 0.5632], ["Sn", 0.8003, 0.983, 0.491], ["Sn", 0.4451, 0.6056, 0.3042], ["O", 0.2799, 0.0887, 0.1848], ["O", 0.0999, 0.1945, 0.2864], ["O", 0.3432, 0.1689, 0.3996], ["Sn", 0.9249, 0.718, 0.8279], ["O", 0.1427, 0.9842, 0.642], ["O", 0.2903, 0.8657, 0.7595], ["O", 0.5848, 0.1462, 0.0372], ["Si", 0.024, 0.5234, 0.9993], ["O", 0.5563, 0.5156, 0.578], ["O", 0.1309, 0.5135, 0.0828], ["O", 0.9906, 0.0051, 0.2], ["Sn", 0.8842, 0.3709, 0.2011], ["O", 0.7026, 0.9167, 0.1317], ["Si", 0.2827, 0.4675, 0.5197], ["O", 0.5942, 0.3142, 0.5333], ["O", 0.3391, 0.5737, 0.4359], ["Si", 0.5267, 0.5092, 0.0395], ["O", 0.6937, 0.0969, 0.4985], ["O", 0.7501, 0.4017, 0.2875], ["O", 0.7722, 0.6757, 0.2558], ["Sn", 0.1314, 0.0121, 0.1145], ["Sn", 0.6196, 0.3898, 0.6995], ["Sn", 0.5972, 0.9788, 0.0231], ["Si", 0.5058, 0.4104, 0.4966], ["O", 0.3017, 0.6504, 0.2247], ["O", 0.9204, 0.0683, 0.3927], ["O", 0.6181, 0.4119, 0.0631], ["Sn", 0.1656, 0.5223, 0.2408], ["O", 0.0372, 0.1369, 0.7975], ["Sn", 0.5799, 0.3664, 0.226], ["Sn", 0.6619, 0.7962, 0.2551], ["O", 0.2778, 0.4107, 0.2704], ["O", 0.8993, 0.5448, 0.4727], ["O", 0.8285, 0.8487, 0.8387], ["O", 0.0362, 0.4525, 0.8895], ["O", 0.5688, 0.6303, 0.9626], ["O", 0.1737, 0.8499, 0.1866], ["O", 0.444, 0.7569, 0.5758], ["O", 0.4999, 0.7618, 0.1977], ["Sn", 0.141, 0.4789, 0.7623], ["Si", 0.2739, 0.9943, 0.6877], ["O", 0.0162, 0.4609, 0.6435], ["O", 0.3755, 0.3713, 0.5369], ["O", 0.4351, 0.9635, 0.0879], ["O", 0.2989, 0.7529, 0.0043], ["O", 0.0231, 0.6671, 0.9601], ["O", 0.3409, 0.8631, 0.3376], ["Si", 0.5316, 0.6292, 0.8301], ["Sn", 0.4235, 0.1419, 0.0882], ["O", 0.5743, 0.6959, 0.3913], ["O", 0.6769, 0.8752, 0.5918], ["O", 0.3487, 0.2021, 0.9512], ["O", 0.1031, 0.6262, 0.3423], ["O", 0.1543, 0.9483, 0.4184], ["O", 0.1969, 0.7586, 0.5441], ["Sn", 0.4022, 0.352, 0.8581], ["O", 0.8872, 0.2022, 0.207], ["O", 0.4238, 0.2778, 0.1813], ["Sn", 0.2662, 0.2397, 0.2696], ["O", 0.6017, 0.2176, 0.3125], ["Sn", 0.87, 0.5525, 0.6439], ["O", 0.879, 0.2886, 0.4726], ["O", 0.9051, 0.4718, 0.0639], ["O", 0.0152, 0.4228, 0.2982], ["O", 0.1777, 0.6556, 0.7852], ["O", 0.5442, 0.4907, 0.804], ["Sn", 0.0604, 0.8512, 0.5674], ["Sn", 0.1665, 0.7883, 0.3587], ["Sn", 0.1872, 0.8013, 0.8958], ["Sn", 0.0016, 0.4178, 0.4718], ["O", 0.786, 0.0478, 0.7389], ["Si", 0.9755, 0.117, 0.2741], ["O", 0.8253, 0.5764, 0.8008], ["O", 0.51, 0.5321, 0.1721], ["O", 0.7766, 0.3963, 0.6633], ["O", 0.2348, 0.3428, 0.8121], ["O", 0.3662, 0.9976, 0.5876], ["Sn", 0.3397, 0.8152, 0.1509], ["O", 0.1842, 0.965, 0.9649], ["Sn", 0.1854, 0.1469, 0.8805], ["O", 0.9229, 0.9383, 0.6028], ["O", 0.6212, 0.7145, 0.7476]]}, "run_times": ["r²SCAN and HSE06 on the channel's crystal in our DFT code (4 atoms): 11 s on 16 vCPUs (Intel Xeon).", "melt, quench and vibrations of the glass with PET-MAD, 6 runs (105 atoms): 2,353 to 2,868 s each on 4 vCPUs (AMD EPYC).", "r²SCAN relaxation of the glass in our DFT code, 6 runs (105 atoms): 140 to 431 s each on 16 vCPUs (AMD EPYC, Intel Xeon).", "levels of the glass in our DFT code, once with HSE06 and twice with dielectric-dependent PBE0, 6 runs (105 atoms): 284 to 977 s each on 16 vCPUs (AMD EPYC, Intel Xeon).", "melt and quench of the insulator on the channel with PET-MAD, 10 runs (297 atoms): 939 to 1,932 s each on 16 vCPUs (AMD EPYC).", "r²SCAN relaxation of the stack in our DFT code, 10 runs (387 atoms): 397 to 1,516 s each on 16 vCPUs (Intel Xeon)."]}